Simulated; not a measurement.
{"formula": "SnCl2·2H2O", "space_group": "P2_1/c", "property": "orbital make-up of the electronic states", "method": {"name": "r²SCAN+rVV10, with Löwdin's projections of the states", "program": "our DFT code", "known_error": "In our tests on 61 crystals, our DFT code and VASP agreed within 0.05 eV on a centre and 1 point on a share nine times in ten, but another choice of orbitals often changes a share by 10 to 60% of itself, and typically moves a centre by 0.1 eV, or by 0.3 for an early metal's d and 0.7 for a metal's p."}, "notes": ["Our DFT code projects the states on free atoms' orbitals, made orthogonal by Löwdin's method, and our own script averages over energy, so counts and shares are approximate.", "A shell's centre is the mean energy of the middle 80% of its filled states, over all its element's atoms, and its marks are the means around their 10% and 90% points. Its count includes its share of the bonds, so a formally empty shell has one too.", "What a shell has below the lowest energy that is counted, as in the 2s bands of N, O and F, is left out, so its count can be short.", "Energies are from the valence-band top, and states are counted down to −12 eV, or −17 for Sn 5s. A shell may have gaps between its marks, so its centre is a mean and needn't be a level. Weight in a distant band can pull a mark far out, and the centre too.", "The shares of the highest filled and the lowest empty state are means over any states that are degenerate with them. Those within 0.3 eV can differ, since a flatter band nearby can outweigh that state.", "The rest of the states lies in shells that aren't named, such as most elements' outer s, or in no orbital, as between the atoms.", "These states are calculated without spin–orbit coupling, which would split Sn 5p.", "The remaining notes are on the crystal's structure and ground state.", "In a crystal of molecules, the gap in r²SCAN+rVV10 was typically 35 to 45% narrower than by G₀W₀ in our tests."], "values": {"filled_shells": {"Sn 5s": {"electrons_per_atom": 1.9, "centre_eV": -3.85, "lower_mark_eV": -7.6, "upper_mark_eV": -0.1}, "Sn 5p": {"electrons_per_atom": 1.1, "centre_eV": -2.45, "lower_mark_eV": -4.3, "upper_mark_eV": -0.2}, "O 2p": {"electrons_per_atom": 5.0, "centre_eV": -5.05, "lower_mark_eV": -8.3, "upper_mark_eV": -2.3}, "H 1s": {"electrons_per_atom": 0.4, "centre_eV": -7.78, "lower_mark_eV": -8.3, "upper_mark_eV": -4.7}, "Cl 3p": {"electrons_per_atom": 5.5, "centre_eV": -1.91, "lower_mark_eV": -3.7, "upper_mark_eV": -0.7}}, "shares_within_0.3_eV_of_the_valence_band_top_percent": {"Cl 3p": 51, "Sn 5s": 32, "Sn 5p": 11, "O 2p": 5, "the rest": 1}, "shares_within_0.3_eV_of_the_conduction_band_bottom_percent": {"Sn 5p": 65, "Cl 3p": 13, "Sn 5s": 4, "H 1s": 3, "O 2p": 2, "the rest": 13}, "shares_of_the_highest_filled_state_percent": {"Cl 3p": 48, "Sn 5s": 36, "Sn 5p": 10, "O 2p": 5, "the rest": 1}, "shares_of_the_lowest_empty_state_percent": {"Sn 5p": 64, "Cl 3p": 11, "Sn 5s": 3, "H 1s": 3, "O 2p": 2, "the rest": 16}}, "structure": {"cell": {"a": 8.937, "b": 7.109, "c": 8.811, "beta": 113.43}, "sites": [["Sn", "4e", 0.1231, 0.2481, 0.473], ["O", "4e", 0.395, 0.1678, 0.0891], ["O", "4e", 0.4326, 0.7025, 0.5944], ["H", "4e", 0.3432, 0.7111, 0.038], ["H", "4e", 0.4013, 0.0279, 0.0983], ["H", "4e", 0.4528, 0.1984, 0.0157], ["H", "4e", 0.4905, 0.7476, 0.2067], ["Cl", "4e", 0.1962, 0.5007, 0.2061], ["Cl", "4e", 0.2244, 0.008, 0.324]], "relaxed_in": "r²SCAN+rVV10", "starting_structure": "a calculated one from the Materials Project"}, "ground_state": {"method": "r²SCAN+rVV10", "program": "our DFT code", "energy_above_hull_meV_per_atom": 0, "magnetic_order": "none"}, "run_times": {"this_property": ["Our DFT code, r²SCAN+rVV10 single point with density of states (36 atoms, 36 k-points, 392-point k-mesh for the density of states): 58 s on 16 vCPUs (AMD EPYC)."]}}